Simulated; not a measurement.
{"formula": "C7H13N3", "space_group": "P-1", "property": "spin–orbit splittings at the band edges", "method": {"name": "r²SCAN with spin–orbit coupling", "program": "dft", "known_error": "In our tests on 11 semiconductors with no atom heavier than tellurium, r²SCAN's split-off energies were typically 5% under the measured ones (in Carrier and Wei, arXiv:cond-mat/0403409), while its gaps are usually too narrow, and its spin splittings have had only one test against measurement (Sakano et al., arXiv:1205.3005)."}, "notes": ["The bands, and so the gap, were made self-consistent with spin–orbit coupling, with no atom moved.", "The crystal has an inversion, which with time reversal keeps every level twofold, so no band's spins are split.", "Coordinates of k are in the reciprocal axes of the conventional cell.", "The remaining notes are on the crystal's structure and ground state.", "In a crystal of molecules, the gap in r²SCAN+rVV10 was typically 35 to 45% narrower than by G₀W₀ in our tests."], "structure": {"cell": {"a": 5.659, "b": 8.366, "c": 8.379, "alpha": 68.2, "beta": 75.84, "gamma": 72.3}, "sites": [["C", "2i", 0.0134, 0.2732, 0.1567], ["C", "2i", 0.113, 0.255, 0.6725], ["C", "2i", 0.1683, 0.6679, 0.2991], ["C", "2i", 0.1768, 0.9507, 0.6772], ["C", "2i", 0.262, 0.657, 0.7733], ["C", "2i", 0.2769, 0.9643, 0.2107], ["C", "2i", 0.3067, 0.8006, 0.1616], ["H", "2i", 0.0629, 0.3362, 0.017], ["H", "2i", 0.1442, 0.2875, 0.2253], ["H", "2i", 0.1803, 0.2006, 0.799], ["H", "2i", 0.2026, 0.5499, 0.2611], ["H", "2i", 0.2403, 0.6252, 0.4222], ["H", "2i", 0.2096, 0.3591, 0.5901], ["H", "2i", 0.2387, 0.8415, 0.0373], ["H", "2i", 0.3532, 0.1325, 0.4991], ["H", "2i", 0.2821, 0.561, 0.7079], ["H", "2i", 0.3213, 0.9246, 0.3424], ["H", "2i", 0.376, 0.5895, 0.8793], ["H", "2i", 0.409, 0.0414, 0.1225], ["H", "2i", 0.5066, 0.7372, 0.1427], ["N", "2i", 0.0275, 0.0845, 0.197], ["N", "2i", 0.1898, 0.121, 0.5856], ["N", "2i", 0.3494, 0.8138, 0.6541]], "relaxed_in": "r²SCAN+rVV10", "starting_structure": "a measured one from the Crystallography Open Database"}, "values": {"r²SCAN_gap_without_the_coupling_eV": 4.24, "r²SCAN_gap_with_the_coupling_eV": 4.24, "valence_top_at": "Γ", "conduction_bottom_at": "zone-boundary point k = (0, 0.5, 0)", "valence_spin_splitting_meV": 0, "valence_spin_splitting_coefficient_α_eV_Å": 0, "conduction_spin_splitting_meV": 0, "conduction_spin_splitting_coefficient_α_eV_Å": 0}, "ground_state": {"method": "r²SCAN+rVV10", "program": "dft", "energy_above_hull_meV_per_atom": 132, "magnetic_order": "none"}, "notes_on_the_results": {"notes": ["Without the coupling, neither edge is a threefold level that lies clear of the other bands, so no split-off energy is given.", "The remaining notes are on the crystal's structure and ground state.", "Its volume ends 8% smaller than in the measured structure from which it began. The calculation leaves out thermal and zero-point expansion."]}, "run_times": {"this_property": ["r²SCAN single point, 2 runs (46 atoms): 6 s (36 k-points) and 12 s (120 k-points) on 16 vCPUs (AMD EPYC).", "r²SCAN single point with band energies, 3 runs (46 atoms, 36 k-points): from 6 s (bands at 15 k-points) to 12 s (bands at 140 k-points) on 16 vCPUs (AMD EPYC), summing to 27 s.", "r²SCAN+SOC single point with band energies (46 atoms, 36 k-points, with a search for the band edges over many further k-points): 16 s on 16 vCPUs (AMD EPYC).", "Together these used 16 vCPU-minutes."]}}